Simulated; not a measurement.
{"formula": "Ra2YOsO6", "space_group": "Fm-3m", "property": "band gap", "method": {"name": "HSE06, without phonons or spin–orbit coupling", "program": "dft", "known_error": "In our one test on a magnet of a 4d or 5d metal HSE06's gap was about 2 eV wider than the measured one, and in 44 magnetic insulators of 3d metals it missed by 0.7 eV on average."}, "notes": ["Whether the gap is direct is judged in the zone of the magnetic cell, which is twice as large as the crystal's primitive cell and folds its bands.", "Spin–orbit coupling, which is left out, may change this gap.", "The remaining notes are on the crystal's structure and ground state.", "Nearly all the compounds of Ra from which the hull is built are copies of like elements' compounds, so a missing competing phase is likelier than usual.", "The magnetic orders were compared without spin–orbit coupling, which is strong on Os, and can change which is lowest.", "r²SCAN can choose the wrong magnetic order, or give one to a crystal that really has none."], "structure": {"cell": {"a": 8.456}, "sites": [["Ra", "8c", 0.25, 0.25, 0.25], ["Y", "4a", 0, 0, 0], ["Os", "4b", 0.5, 0.5, 0.5], ["O", "24e", 0.266, 0, 0]], "relaxed_in": "r²SCAN", "starting_structure": "a guess, made by putting other elements into another crystal's structure, with its cell estimated from like compounds, by learned potentials and a fit to DFT's volumes"}, "values": {"band_gap_eV": 1.96, "gap_type": "indirect", "least_direct_gap_eV": 2.14, "band_gap_with_spin_orbit_eV": null}, "ground_state": {"method": "r²SCAN", "program": "dft", "energy_above_hull_meV_per_atom": 0, "band_gap_eV": 0.78, "band_gap_with_spin_orbit_eV": 0.8, "magnetic_order": "antiferromagnetic"}, "notes_on_the_results": {"notes": ["HSE06 with spin–orbit coupling isn't set up here for magnets. The change that the coupling makes in r²SCAN would leave a gap of 1.98 eV, but what it does to this partly filled shell there needn't hold in HSE06."]}, "run_times": {"this_property": ["HSE06 single point with band energies (20 atoms, 18 k-points, bands at 5 k-points, spin-polarised): 30 s on 32 vCPUs (Intel Xeon)."]}}